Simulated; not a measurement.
{"formula": "SmAg(C2O4)(SO4)·2H2O", "space_group": "P2_1/c", "property": "orbital make-up of the electronic states", "method": {"name": "r²SCAN+rVV10, with Löwdin's projections of the states", "program": "our DFT code", "known_error": "In our tests on 61 crystals, our DFT code and VASP agreed within 0.05 eV on a centre and 1 point on a share nine times in ten, but another choice of orbitals often changes a share by 10 to 60% of itself, and typically moves a centre by 0.1 eV, or by 0.3 for an early metal's d and 0.7 for a metal's p."}, "notes": ["Our DFT code projects the states on free atoms' orbitals, made orthogonal by Löwdin's method, and our own script averages over energy, so counts and shares are approximate.", "A shell's centre is the mean energy of the middle 80% of its filled states, over all its element's atoms, and its marks are the means around their 10% and 90% points. Its count includes its share of the bonds, so a formally empty shell has one too.", "Energies are from the valence-band top, and states are counted down to −12 eV. A shell may have gaps between its marks, so its centre is a mean and needn't be a level. Weight in a distant band can pull a mark far out, and the centre too.", "The shares of the highest filled and the lowest empty state are means over any states that are degenerate with them. Those within 0.3 eV can differ, since a flatter band nearby can outweigh that state.", "The rest of the states lies in shells that aren't named, such as most elements' outer s, or in no orbital, as between the atoms. Most metals' empty p shells aren't projected on, so their neighbours' counts and shares take in part of that weight.", "The d shell of Sm is wide enough to take in part of the neighbours' states, so its weight in the filled states can be too high.", "The remaining notes are on the crystal's structure and ground state.", "Sm is calculated as trivalent, with its 4f electrons held in the core, so their moment and levels are left out. Its PAW file is pslibrary's, regenerated with an added f projector that was set by agreement with VASP.", "Sm's empty 4f level may really lie below the conduction band, and narrow the gap.", "r²SCAN+rVV10 puts Cu's and Ag's filled d levels too high, so such a compound's gap is typically 0.8 to 1.5 eV too narrow, and can close."], "caution": "Some of these results are doubtful; see the notes after them.", "values": {"filled_shells": {"Ag 4d": {"electrons_per_atom": 9.9, "centre_eV": -1.3, "lower_mark_eV": -2.9, "upper_mark_eV": -0.5}, "Sm 5d": {"electrons_per_atom": 1.1, "centre_eV": -5.13, "lower_mark_eV": -8.7, "upper_mark_eV": -2.0}, "H 1s": {"electrons_per_atom": 0.4, "centre_eV": -8.04, "lower_mark_eV": -9.1, "upper_mark_eV": -5.1}, "C 2p": {"electrons_per_atom": 1.8, "centre_eV": -7.33, "lower_mark_eV": -11.6, "upper_mark_eV": -3.5}, "S 3p": {"electrons_per_atom": 1.2, "centre_eV": -7.26, "lower_mark_eV": -8.2, "upper_mark_eV": -5.0}, "O 2p": {"electrons_per_atom": 4.8, "centre_eV": -4.32, "lower_mark_eV": -8.1, "upper_mark_eV": -1.6}}, "shares_within_0.3_eV_of_the_valence_band_top_percent": {"Ag 4d": 61, "O 2p": 31, "C 2p": 2, "Sm 5d": 1, "the rest": 6}, "shares_within_0.3_eV_of_the_conduction_band_bottom_percent": {"C 2p": 45, "O 2p": 41, "Sm 5d": 3, "Ag 4d": 1, "the rest": 9}, "shares_of_the_highest_filled_state_percent": {"Ag 4d": 55, "O 2p": 35, "C 2p": 2, "Sm 5d": 1, "the rest": 6}, "shares_of_the_lowest_empty_state_percent": {"C 2p": 46, "O 2p": 40, "Sm 5d": 4, "the rest": 9}}, "structure": {"cell": {"a": 6.584, "b": 13.668, "c": 8.857, "beta": 97.08}, "sites": [["Ag", "4e", 0.2113, 0.2445, 0.2787], ["Sm", "4e", 0.2744, 0.5866, 0.7193], ["H", "4e", 0.0908, 0.0611, 0.4087], ["H", "4e", 0.1747, 0.1023, 0.0436], ["H", "4e", 0.2806, 0.0303, 0.5274], ["H", "4e", 0.4094, 0.1, 0.0939], ["C", "4e", 0.1448, 0.7362, 0.9793], ["C", "4e", 0.3752, 0.7204, 0.0242], ["S", "4e", 0.2292, 0.5336, 0.3078], ["O", "4e", 0.055, 0.703, 0.5534], ["O", "4e", 0.0643, 0.6871, 0.8676], ["O", "4e", 0.0697, 0.0337, 0.8506], ["O", "4e", 0.1371, 0.6106, 0.2075], ["O", "4e", 0.2106, 0.0187, 0.4255], ["O", "4e", 0.2764, 0.0931, 0.1324], ["O", "4e", 0.3408, 0.5759, 0.4493], ["O", "4e", 0.3796, 0.024, 0.7315], ["O", "4e", 0.4562, 0.7311, 0.6379], ["O", "4e", 0.4648, 0.6636, 0.945]], "relaxed_in": "r²SCAN+rVV10", "starting_structure": "a calculated one from the Materials Project"}, "ground_state": {"method": "r²SCAN+rVV10", "program": "our DFT code", "energy_above_hull_meV_per_atom": 39, "magnetic_order_without_4f_moments": "none"}, "notes_on_the_results": {"notes": ["What a shell has below the lowest energy that is counted, as in the 2s bands of N, O and F, is left out, so its count can be short. That limit may run through a band here, so the marks and centres of C 2p may depend on it."]}, "run_times": {"this_property": ["Our DFT code, r²SCAN+rVV10 single point with density of states (76 atoms, 36 k-points, 252-point k-mesh for the density of states): 3.5 min on 16 vCPUs (AMD EPYC)."]}}